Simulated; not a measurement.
{"formula": "ScCr2B2", "space_group": "I4/mmm", "property": "plasma frequency and Fermi velocity", "method": {"name": "r²SCAN", "program": "The DFT code and BoltzTraP2 26.3.1", "known_error": "In our tests on 28 metals, its plasma frequencies missed the measured ones by 13% in the median and were mostly too high, most of all in the magnets Fe and FeSn, at 1.7 and 2.6 times the measured."}, "notes": ["BoltzTraP2 interpolated the bands from 338 irreducible k-points. The sums over the Fermi surface are at 300 K, without spin–orbit coupling. The plasma frequency is Drude's, unscreened. All electrons are taken to have one mean free path λ, which isn't calculated. Correlations that make electrons heavier are left out.", "The remaining notes are on the crystal's structure and ground state.", "r²SCAN puts the magnetic metals Cr, Fe and Co too low in energy beside many of their compounds, so one that has been made can seem unstable, most of all where that element is among its competing phases."], "values": {"plasma_frequency_eV": 4.4, "rms_fermi_velocity_1e5_m_per_s": 6.19, "resistivity_times_mean_free_path_1e-16_ohm_m2": 15.9, "lowest_plasma_frequency_eV": 3.41, "highest_plasma_frequency_eV": 4.82, "resistivity_times_mean_free_path_along_best_axis_1e-16_ohm_m2": 13.4, "resistivity_times_mean_free_path_along_worst_axis_1e-16_ohm_m2": 24.8}, "structure": {"cell": {"a": 3.33, "c": 9.588}, "sites": [["Sc", "2a", 0, 0, 0], ["Cr", "4d", 0, 0.5, 0.25], ["B", "4e", 0, 0, 0.4061]], "relaxed_in": "r²SCAN", "starting_structure": "a calculated one from the Open Quantum Materials Database"}, "ground_state": {"method": "r²SCAN", "program": "dft", "energy_above_hull_meV_per_atom": 120, "magnetic_order": "none"}, "notes_on_the_results": {"notes": ["The plasma frequency is 4.82 eV in the ab plane and 3.41 along c, with a root mean square of 4.40. On their own k-mesh, these sums have 0.21 states per eV and atom at the Fermi level.", "The resistivity times λ is 13.4 × 10⁻¹⁶ Ω m² in the ab plane and 24.8 along c, with a harmonic mean of 15.9."]}, "run_times": {"this_property": ["r²SCAN single point with band energies, 3 runs (5 atoms, 800 k-points): from 9 s (bands at 153 k-points) to 12 s (bands at 338 k-points) on 4 vCPUs (AMD EPYC), summing to 31 s.", "BoltzTraP2, band interpolation and Boltzmann transport, 2 runs (5 atoms, 4 bands): 6 s (153 irreducible k-points) and 6 s (338 irreducible k-points) on 4 vCPUs (AMD EPYC).", "Together these used 2.9 vCPU-minutes."]}}